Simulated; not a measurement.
{"title": "H* + H* → H₂(g), at neighbouring atoms of two dimers in one row (Ge–H and Ge–H) on H-covered Si₀.₅Ge₀.₅(001)-2×1, strained to the lattice of Si (−2.0%)", "sort": "recombinative desorption", "process": "epitaxy on Si₀.₅Ge₀.₅ from the vapour, or its doping, pretreatment or contamination", "equation": "H* + H* → H₂(g)", "surface": "H-covered Si₀.₅Ge₀.₅(001)-2×1, strained to the lattice of Si (−2.0%): rows of dimers, eight to a cell. Each dangling bond bears H. The site is neighbouring atoms of two dimers in one row (Ge and Ge), which each bear H. In the equation, * marks a group on the surface.", "series": [{"series": "recombinative desorption, as the crystal changes (reaction: H* + H* → H₂(g); face: (001)-2×1; cover of the other sites: H; strain: that of growth on Si; at neighbouring atoms of two dimers in one row (Ge–H and Ge–H))", "what_changes": "the crystal", "here": "Si₀.₅Ge₀.₅"}, {"series": "recombinative desorption, as the site's atoms change (reaction: H* + H* → H₂(g); crystal: Si₀.₅Ge₀.₅; face: (001)-2×1; cover of the other sites: H; site: neighbouring atoms of two dimers in one row; strain: that of growth on Si)", "what_changes": "the site's atoms", "here": "at neighbouring atoms of two dimers in one row (Ge–H and Ge–H)"}, {"series": "recombinative desorption, as the site changes (reaction: H* + H* → H₂(g); crystal: Si₀.₅Ge₀.₅; face: (001)-2×1; cover of the other sites: H; site's atoms: Ge and Ge; strain: that of growth on Si)", "what_changes": "the site", "here": "at neighbouring atoms of two dimers in one row (Ge–H and Ge–H)"}, {"series": "recombinative desorption, as the cover of the other sites changes (reaction: H* + H* → H₂(g); crystal: Si₀.₅Ge₀.₅; face: (001)-2×1; strain: that of growth on Si; at neighbouring atoms of two dimers in one row (Ge–H and Ge–H))", "what_changes": "the cover of the other sites", "here": "H"}, {"series": "recombinative desorption, as the reaction changes (crystal: Si₀.₅Ge₀.₅; face: (001)-2×1; cover of the other sites: H; site: neighbouring atoms of two dimers in one row; site's atoms: Ge and Ge; strain: that of growth on Si)", "what_changes": "the reaction", "here": "H* + H* → H₂(g), at neighbouring atoms of two dimers in one row (Ge–H and Ge–H)"}], "method": {"slab": "The slab has 7 atomic layers, and was built, before its strain, at the weighted mean of the r²SCAN+rVV10 lattice constants of Si and Ge. Its atoms are in one fixed random arrangement, apart from the site's, and other arrangements would give other values. Its lowest two layers are held, as is the underside's ending of H. The top's reconstruction and cover were chosen, and weren't tested against others. For this record DFT relaxed all but the 64 held atoms of the slab's 160 (Ge₅₈Si₅₄H₄₈), in a periodic cell of 15.37 by 15.37 Å at 90° (2.36 nm²) that is 22.5 Å high.", "dft": "Plane-wave PAW DFT in our DFT code, with a cutoff of 510 eV (around which the plane waves fade out), the single k-point (0.25, 0.25), Gaussian smearing of 0.02 eV and a dipole correction. Each gas is one molecule in a box, at the same cutoff. Structures were converged on r²SCAN+rVV10's own forces, to 0.03 eV/Å unless a doubt says otherwise, by our optimiser, in which a learned potential only chooses the next point. Each energy is then a single point with a search for lower electronic states, magnetic ones included. The values in HSE06-D3(BJ), rev-vdW-DF2 and RPBE are such single points on r²SCAN+rVV10's structures, and not those methods' own minima or saddles. RPBE has no dispersion term, so can put a state that dispersion binds, as it does a large adsorbed molecule, far too high.", "search": "Paths were searched with the potential PET-MAD (PET-MAD-S 1.6, learned from r²SCAN without spin), with D3(BJ) added. From 1 choice of reacting atoms it relaxed 95 poses with the bonds half made, tried to climb from 1 of them to saddles, and drove the bonds from 10 other starts, and found 11 paths, repeats included. One of the lowest paths was then tried in DFT. A lower path, or another reaction altogether, may exist.", "zero_point_terms": "They are harmonic, from the vibrations of 11 atoms at and around the reacting bonds, with all the others held. Each is for r²SCAN+rVV10's own states, and needn't suit a method whose value is between others."}, "known_errors": ["This sort of step missed our check against measurements. Against 6 measured barriers to the desorption of H₂ from Si, Ge and diamond, and of HCl and HBr from Ge, with zero-point terms added and the lowest of our mechanisms for each, r²SCAN+rVV10 was off by 0.33 eV on average (15% of their mean size), and too high in 4. On the same structures the error was 0.34 eV (15%) in HSE06-D3(BJ), 0.43 eV (19%) in rev-vdW-DF2, 0.49 eV (21%) in RPBE. Of 8 differences over 0.3 eV between those cases, r²SCAN+rVV10 had the right sign in 8, and was off by 0.63 eV (39%) on average. Most of the references rest on desorption peaks with an assumed prefactor, and are uncertain by about 15%. The largest misses, on diamond, are each for one mechanism. ", "In 94 random steps of this kind, a second search with two to four times the tries found a path more than 0.1 eV lower, or one with no barrier, in 6, where barriers averaged 1.0 eV. Six slower ones hadn't ended, and neither search can find a mechanism that wasn't among its routes.", "On our structures, mostly of non-metals, VASP's single points repeated 133 of r²SCAN+rVV10's barriers to 0.008 eV on average (1% of their mean size), and 159 reaction energies to 0.012 eV (1%). A finer k-mesh moved such values by under 0.01 eV on average (under 1%), and by 0.17 eV at most.", "Energies are electronic ones, extrapolated to no smearing, with no zero-point, thermal or entropy terms and no spin–orbit coupling. They hold for this slab and coverage, and the slab's size wasn't varied for this case."], "reacting_bonds": {"site_and_mechanism": "the two groups join and leave", "bonds_to_form": ["H159–H160"], "bonds_to_break": ["Ge11–H159", "Ge15–H160"]}, "outcome": "No saddle was found. The path rose to a shallow minimum 1.71 eV above its start. So as far as it was followed, the step needs only the rise to the products apart. The rest of the way to the gas wasn't calculated.", "values": [{"quantity": "rise with no saddle", "definition": "The energy of the products apart less that of the surface before the step. r²SCAN+rVV10 found no saddle on the way. The other methods didn't test for one.", "eV": {"r²SCAN+rVV10": 1.75, "HSE06-D3(BJ)": 1.81, "rev-vdW-DF2": 1.56, "RPBE": 1.42}, "agreement": "The slab's 3 methods with dispersion span 0.25 eV, or 14% of r²SCAN+rVV10's value.", "zero_point_term_to_add_eV": {"r²SCAN+rVV10": -0.14}}, {"quantity": "reaction energy", "definition": "The energy of the products apart less that of the surface before the step. It's negative where the step releases energy. The surface after is the lowest of 3 relaxed forms.", "eV": {"r²SCAN+rVV10": 1.75, "HSE06-D3(BJ)": 1.81, "rev-vdW-DF2": 1.56, "RPBE": 1.42}, "agreement": "The slab's 3 methods with dispersion agree on the sign, and span 0.25 eV, or 14% of r²SCAN+rVV10's value. RPBE, without dispersion, has the same sign as r²SCAN+rVV10.", "zero_point_term_to_add_eV": {"r²SCAN+rVV10": -0.14}}, {"quantity": "reaction energy before anything leaves", "definition": "The energy of the path's end less that of the surface before the step.", "eV": {"r²SCAN+rVV10": 1.71, "HSE06-D3(BJ)": 1.74, "rev-vdW-DF2": 1.43, "RPBE": 1.44}, "agreement": "The slab's 3 methods with dispersion agree on the sign, and span 0.31 eV, or 18% of r²SCAN+rVV10's value. RPBE, without dispersion, has the same sign as r²SCAN+rVV10.", "zero_point_term_to_add_eV": {"r²SCAN+rVV10": -0.09}}, {"quantity": "desorption energy of what leaves", "definition": "The energy of the products apart less that of the path's end. It includes the surface's relaxation afterwards, and no barrier to it was searched for.", "eV": {"r²SCAN+rVV10": 0.05, "HSE06-D3(BJ)": 0.08, "rev-vdW-DF2": 0.13, "RPBE": -0.02}, "agreement": "The slab's 3 methods with dispersion agree on the sign, and span 0.08 eV.", "zero_point_term_to_add_eV": {"r²SCAN+rVV10": -0.05}}], "notes": ["In rev-vdW-DF2 the atoms' moments differ much from r²SCAN+rVV10's in the path's end."], "states": {"about": "All of these are r²SCAN+rVV10's, unless a key names another method. An atom's number is its place in the cell, and a bonded neighbour is any atom within about 1.3 times the sum of the covalent radii, which at a saddle can be a mere contact. Energies count from the surface before the step, with any arriving gas far away. Stiff vibrations are the harmonic ones above 1300 cm⁻¹, of the atoms around the reacting bonds alone. Bader's charges are left out where their basins were doubtful, and on a slab with covalent bonds between like atoms, where their signs can mislead. Löwdin's are on another scale, and are too positive by the electrons that their orbitals miss, as their mean shows. Atoms' moments are Hirshfeld's. A slab's gap and edges are those of the whole thin slab at its k-points, surface states and underside included, so they aren't the material's own. Those points omit Γ, so they can overstate even the slab's gap, and serve only to compare states. Where a molecule has no bound empty level, its LUMO is a state of its box. The dipole is the whole cell's, and is positive where its positive end is on top.", "in_order": [{"state": "the surface before the step", "is": "a minimum", "energy_eV": 0.0, "lengths_Å": {"H159–H160": 3.75, "Ge11–H159": 1.54, "Ge15–H160": 1.53}, "stiff_vibrations_per_cm": [2059, 2062, 2065, 2071], "bonded_neighbours_Å": {"Ge11": "H159 1.54, Si27 2.37, Ge23 2.42, Ge12 2.48", "Ge15": "H160 1.53, Si31 2.37, Si27 2.37, Ge16 2.48", "H159": "Ge11 1.54", "H160": "Ge15 1.53"}, "loewdin_charges_e": {"Ge11": 0.07, "Ge15": 0.04, "H159": -0.01, "H160": -0.01, "mean of all atoms": 0.03}, "gap_eV": {"r²SCAN+rVV10": 1.86, "HSE06-D3(BJ)": 2.29}, "band_edges_from_the_vacuum_eV": {"r²SCAN+rVV10": {"highest_filled": -5.03, "lowest_empty": -3.17}, "HSE06-D3(BJ)": {"highest_filled": -5.24, "lowest_empty": -2.95}}, "dipole_e_Å": 0.25}, {"state": "the path's start", "is": "a minimum", "energy_eV": 0.0, "lengths_Å": {"H159–H160": 3.75, "Ge11–H159": 1.54, "Ge15–H160": 1.53}}, {"state": "the path's end", "is": "a minimum", "energy_eV": 1.71, "lengths_Å": {"H159–H160": 0.75, "Ge11–H159": 2.8, "Ge15–H160": 2.79}, "stiff_vibrations_per_cm": [2057, 2061, 4196], "bonded_neighbours_Å": {"Ge11": "Si27 2.37, Ge23 2.42, Ge12 2.50", "Ge15": "Si27 2.37, Si31 2.37, Ge16 2.49", "H159": "H160 0.75", "H160": "H159 0.75"}, "loewdin_charges_e": {"Ge11": -0.01, "Ge15": -0.04, "H159": 0.03, "H160": 0.03, "mean of all atoms": 0.03}, "moments_muB": {"cell": 0.0, "Ge15": -0.45, "Ge11": 0.44}, "gap_eV": {"r²SCAN+rVV10": 0.97, "HSE06-D3(BJ)": 1.33}, "dipole_e_Å": 0.22}, {"state": "the surface after the step", "is": "a minimum", "stiff_vibrations_per_cm": [2058, 2062], "bonded_neighbours_Å": {"Ge11": "Si27 2.38, Ge23 2.42, Ge12 2.49", "Ge15": "Si31 2.37, Si27 2.38, Ge16 2.49"}, "loewdin_charges_e": {"Ge11": 0.0, "Ge15": -0.03, "mean of all atoms": 0.03}, "moments_muB": {"cell": 0.0, "Ge15": -0.53, "Ge11": 0.52}, "gap_eV": {"r²SCAN+rVV10": 0.94, "HSE06-D3(BJ)": 1.3}, "band_edges_from_the_vacuum_eV": {"r²SCAN+rVV10": {"highest_filled": -5.02, "lowest_empty": -4.07}, "HSE06-D3(BJ)": {"highest_filled": -5.19, "lowest_empty": -3.89}}, "dipole_e_Å": 0.22}, {"state": "the leaving gas", "is": "a molecule of H₂", "lengths_Å": {"H159–H160": 0.74}, "stiff_vibrations_per_cm": [4429], "bonded_neighbours_Å": {"H159": "H160 0.74", "H160": "H159 0.74"}, "loewdin_charges_e": {"H159": 0.04, "H160": 0.04, "mean of all atoms": 0.04}, "homo_lumo_gap_eV": {"r²SCAN+rVV10": 10.91, "HSE06-D3(BJ)": 11.49}}]}, "structures": {"about": "Positions in Å of the reacting groups and the atoms that hold them, with the vacuum along +z. The slab is periodic in its plane, so two bonded atoms may be printed a cell apart. The minima and saddles are r²SCAN+rVV10's.", "the path's start": "Ge11 8.40 7.75 15.37; Ge12 10.88 7.72 15.36; Ge15 8.41 11.55 15.31; Ge16 10.89 11.55 15.29; Ge23 7.80 5.76 14.13; Si27 7.84 9.63 14.03; Si31 7.84 13.46 14.02; H159 7.82 7.81 16.79; H160 7.83 11.56 16.73", "the path's end": "Ge11 8.40 7.73 15.37; Ge12 10.89 7.71 15.37; Ge15 8.41 11.56 15.30; Ge16 10.90 11.56 15.29; Ge23 7.79 5.75 14.12; Si27 7.81 9.62 14.06; Si31 7.83 13.46 14.00; H159 7.98 9.32 17.64; H160 7.99 10.07 17.63"}, "run_times": ["relaxations with the learned potential PET-MAD and D3(BJ) (160 atoms): 43 s on 8 vCPUs (AMD EPYC).", "search for the step's paths with the learned potential PET-MAD and D3(BJ) (160 atoms): 1,397 s on 16 vCPUs (AMD EPYC).", "r²SCAN+rVV10 relaxation in our DFT code, with the learned potential PET-MAD choosing the steps, 4 runs (158 to 160 atoms): 90 to 407 s each on 16 vCPUs (AMD EPYC, Intel Xeon).", "r²SCAN+rVV10 single point in our DFT code, with a search for lower electronic states, 7 runs (158 to 160 atoms): 185 to 556 s each on 16 vCPUs (AMD EPYC, Intel Xeon).", "r²SCAN+rVV10 search for saddles and their ends in our DFT code, with the learned potential PET-MAD choosing the steps (160 atoms): 7,225 s on 16 vCPUs (AMD EPYC).", "r²SCAN+rVV10 relaxation of a molecule in our DFT code, with the learned potential PET-MAD choosing the steps (2 atoms): 16 s on 8 vCPUs (Intel Xeon).", "r²SCAN+rVV10 single point of a molecule in our DFT code, with a search for lower electronic states (2 atoms): 23 s on 8 vCPUs (AMD EPYC).", "rev-vdW-DF2 single point of a molecule in our DFT code, with a search for lower electronic states (2 atoms): 13 s on 8 vCPUs (AMD EPYC).", "RPBE single point of a molecule in our DFT code, with a search for lower electronic states (2 atoms): 6 s on 8 vCPUs (AMD EPYC).", "HSE06-D3(BJ) single point of a molecule in our DFT code, with a search for lower electronic states (2 atoms): 14 s on 8 vCPUs (AMD EPYC).", "rev-vdW-DF2 single point in our DFT code, with a search for lower electronic states (160 atoms): 135 s on 16 vCPUs (AMD EPYC).", "RPBE single point in our DFT code, with a search for lower electronic states (160 atoms): 111 s on 16 vCPUs (AMD EPYC).", "HSE06-D3(BJ) single point in our DFT code, with a search for lower electronic states (160 atoms): 27 s on one H200.", "rev-vdW-DF2 single points on 2 structures in our DFT code, with a search for lower electronic states (160 atoms): 596 s on 16 vCPUs (AMD EPYC).", "RPBE single points on 2 structures in our DFT code, with a search for lower electronic states (160 atoms): 362 s on 16 vCPUs (AMD EPYC).", "HSE06-D3(BJ) single points on 2 structures in our DFT code, with a search for lower electronic states (160 atoms): 52 s on one H200.", "r²SCAN+rVV10 force constants by finite differences in our DFT code, 3 runs (158 to 160 atoms): 1,296 to 4,877 s each on 16 vCPUs (AMD EPYC).", "r²SCAN+rVV10 force constants by finite differences in our DFT code (2 atoms): 25 s on 8 vCPUs (AMD EPYC)."]}